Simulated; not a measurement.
{"formula": "CuNi2Se4", "space_group": "Cmmm", "property": "band gap", "method": {"name": "HSE06, without phonons or spin–orbit coupling", "program": "dft", "known_error": "In our tests HSE06 left no gap in two magnets that are measured to have one of about 1 eV or more."}, "notes": ["The calculation keeps the crystal's symmetry, so it could miss a gap that needs orbitals or charges to order, or atoms to pair.", "The remaining notes are on the crystal's structure and ground state.", "Without a U, r²SCAN can turn an insulating sulfide or selenide with moments into a metal, as r²SCAN did GaV₄S₈ in our tests, though most such metals had no gap in HSE06 either."], "caution": "The crystal's structure or ground state is in some doubt; see the notes after the results.", "values": {"band_gap_eV": 0.0, "sizes_of_the_largest_moments_within_atomic_spheres_μB": {"Ni": 0.85}}, "structure": {"cell": {"a": 6.968, "b": 10.288, "c": 7.105}, "sites": [["Cu", "4i", 0, 0.3594, 0], ["Ni", "4f", 0.25, 0.25, 0.5], ["Ni", "4k", 0, 0, 0.2546], ["Se", "4g", 0.2286, 0, 0], ["Se", "4h", 0.2344, 0, 0.5], ["Se", "8n", 0, 0.2333, 0.2786]], "relaxed_in": "r²SCAN", "starting_structure": "a calculated one, made by putting other elements into a structure from the Materials Project or the Crystallography Open Database and relaxing it with the learned potential PET-OMat"}, "ground_state": {"method": "r²SCAN", "program": "dft", "energy_above_hull_meV_per_atom": 16, "band_gap_eV": 0.0, "magnetic_order": "antiferromagnetic"}, "notes_on_the_results": {"notes": ["The remaining notes are on the crystal's structure and ground state.", "The crystal lies 16 meV per atom above another structure of this formula, one from Alexandria in space group Fd-3m.", "DFT often gives a metal weak moments that the real one lacks, so this one's may not be real."]}, "run_times": {"this_property": ["HSE06 single point with band energies, 2 runs (28 atoms, 3×3×3 k-mesh, bands at 10 k-points, spin-polarised): 2.4 to 2.8 min each on 32 vCPUs (AMD EPYC).", "PBEsol+U single point, 6 runs (28 atoms, 9 k-points, spin-polarised): 17 to 41 s each on 4 vCPUs (AMD EPYC), summing to 2.6 min.", "PBEsol+U search for the lowest filling of the orbitals (28 atoms, 9 k-points, spin-polarised, light settings): 10 min on 16 vCPUs (AMD EPYC).", "Together these used 5.6 vCPU-hours."]}}